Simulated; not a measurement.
{"formula": "TlBiNiCl6", "space_group": "P312", "property": "magnetic ground state among collinear orders", "method": {"name": "r²SCAN+U+rVV10 (U = 2.4 eV on Ni)", "program": "dft", "known_error": "On oxides and halides with a U in our tests, it told rightly whether a magnet has a net moment or is an antiferromagnet in 158 of 184, missed measured ordered moments by 0.3 μB on average, and gave an order to 10 of 11 that really have none. Its competing phases and elements may have used any of our builds. Put on one zero, their energies agreed within 0.13 meV per atom in nine of ten, but about one magnetic run in fifty ended in another state."}, "notes": ["The moments are spins alone, and a site's is that within a sphere whose radius is about 0.4 of its atom's shortest bond.", "The values with spin–orbit coupling rest on a further run, with no atom moved and the spins started along c. All the others leave it out.", "In our tests on five chlorides and bromides, the gap in r²SCAN with a U was up to 1.5 eV too narrow.", "With spin–orbit coupling a gap in r²SCAN+U+rVV10 is usually too narrow, so it needn't be nearer the real one than the gap without."], "caution": "Some of these results are doubtful; see the notes after them.", "structure": {"cell": {"a": 6.691, "c": 6.778}, "sites": [["Tl", "1a", 0, 0, 0], ["Bi", "1d", "1/3", "2/3", 0.5], ["Ni", "1f", "2/3", "1/3", 0.5], ["Cl", "6l", 0.385, 0.0331, 0.7135]], "relaxed_in": "r²SCAN+U+rVV10 (U = 2.4 eV on Ni)", "starting_structure": "a calculated one from the Alexandria database"}, "values": {"magnetic_order": "antiferromagnetic", "kind_of_order_is_decided_in_this_method": true, "net_moment_μB_per_formula_unit": 0.0, "site_moments_μB": {"Ni": [1.69, -1.69], "Cl": [0.04, -0.04]}, "with_spin_orbit": {"sizes_of_spin_moments_μB": {"Ni": 1.69}}, "without_it_on_the_same_k_points": {"sizes_of_spin_moments_μB": {"Ni": 1.69}}, "list_of_orders": [{"order": "the ground state's order (spins opposed in 2/3 of the Ni–Ni pairs at 6.69 Å and all at 6.78 Å)", "energy_meV_per_magnetic_atom": -0.7}, {"order": "spins opposed in none of the Ni–Ni pairs at 6.69 Å and all at 6.78 Å", "energy_meV_per_magnetic_atom": -0.7}, {"order": "spins opposed in 2/3 of the Ni–Ni pairs at 6.69 Å and none at 6.78 Å", "energy_meV_per_magnetic_atom": -0.5}, {"order": "parallel spins", "energy_meV_per_magnetic_atom": 0}]}, "ground_state": {"method": "r²SCAN+U+rVV10", "program": "dft", "energy_above_hull_meV_per_atom": 53}, "notes_on_the_results": {"notes": ["By their coarse meshes of k-points, the list's energies can be several meV off.", "The lowest orders that were compared lie within 1 meV per magnetic atom of each other, so in this method the crystal would order only below about 10 K, if at all, unless other pairs of spins couple more strongly.", "Spins are opposed in 2/3 of the Ni–Ni pairs at 6.69 Å and in all at 6.78 Å. The spins form alternating (101) layers, 4.4 Å apart. With its spins parallel, the net moment is 2.00 μB per formula unit, which counts the spin outside the spheres too.", "This is the lowest state found from five collinear starts. The list's distances and energies, per Ni, are from rougher runs with fewer k-points, on the structure relaxed from parallel spins. With the full k-points, and relaxed only where that promised a gain, this state lies 0.7 meV per Ni below parallel spins. Relaxing this order promised next to no gain, so its structure is the one to which the parallel start relaxed. The list leaves out the state without moments, which lies at +2302."]}}